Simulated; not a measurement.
{"formula": "CsPbMoF6", "space_group": "Imma", "property": "band gap", "method": {"name": "HSE06, without phonons or spin–orbit coupling", "program": "dft", "known_error": "In our one test on a magnet of a 4d or 5d metal HSE06's gap was about 2 eV wider than the measured one, and in 44 magnetic insulators of 3d metals it missed by 0.7 eV on average."}, "notes": ["The least direct gap is taken within one spin.", "Spin–orbit coupling, which is left out, may narrow this gap.", "In our tests on 186 insulators with lead, it took 0.3 eV off the gap in the median, and up to 1.4.", "Excitations within a partly filled d shell can absorb light far below this gap.", "An atomic sphere holds only a third to three quarters of a 4d or 5d ion's spin.", "Coordinates of k are in the reciprocal axes of the conventional cell.", "The remaining notes are on the crystal's structure and ground state.", "The gap in r²SCAN+U may be too narrow, but a U on Mo or W can also open a gap in a crystal that is really a metal.", "r²SCAN+U can choose the wrong magnetic order, or give one to a crystal that really has none."], "caution": "The crystal's structure or ground state is in some doubt; see the notes after the results.", "structure": {"cell": {"a": 7.768, "b": 8.198, "c": 10.881}, "sites": [["Cs", "4e", 0, 0.25, 0.5991], ["Pb", "4a", 0, 0, 0], ["Mo", "4c", 0.25, 0.25, 0.25], ["F", "4e", 0, 0.25, 0.1821], ["F", "4e", 0, 0.25, 0.8852], ["F", "16j", 0.2232, 0.074, 0.3823]], "relaxed_in": "r²SCAN+U (U = 2.7 eV on Mo)", "starting_structure": "a calculated one from the Alexandria database"}, "values": {"band_gap_eV": 3.22, "gap_type": "between opposite spins", "valence_top_at": "Γ", "conduction_bottom_at": "zone-boundary point k = (0, 0, 1)", "least_direct_gap_eV": 3.36, "least_direct_gap_at": "zone-boundary point k = (0, 0, 1)", "band_gap_with_spin_orbit_eV": null, "sizes_of_the_largest_moments_within_atomic_spheres_μB": {"Mo": 1.72}}, "ground_state": {"method": "r²SCAN+U", "program": "dft", "energy_above_hull_meV_per_atom": 19, "band_gap_eV": 3.19, "band_gap_with_spin_orbit_eV": 2.95, "magnetic_order": "ferromagnetic", "kind_of_order_is_decided_in_this_method": false}, "notes_on_the_results": {"notes": ["The valence top is in the majority spin, and the conduction bottom in the other.", "HSE06 with spin–orbit coupling isn't set up here for magnets. The change that the coupling makes in r²SCAN+U would leave a gap of 2.98 eV, but what it does to this partly filled shell there needn't hold in HSE06.", "The remaining notes are on the crystal's structure and ground state.", "The magnetic order is undecided, since the lowest states are too close to rank with confidence.", "The gap depends on the order: in r²SCAN+U and on the same k-points, another state, with opposed spins and no net moment, has a gap that is 0.14 eV wider."]}, "run_times": {"this_property": ["HSE06 single point with band energies (18 atoms, 16 k-points, bands at 3 k-points, spin-polarised): 64 s on 16 vCPUs (Intel Xeon).", "PBEsol+U single point (18 atoms, 2×2×2 k-mesh, spin-polarised): 15 s on 4 vCPUs (Intel Xeon).", "HSE06 single point (18 atoms, 16 k-points, spin-polarised): 28 s on 16 vCPUs (Intel Xeon).", "Together these used 26 vCPU-minutes."]}}